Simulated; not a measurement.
{"formula": "Na2Sn(OH)6", "space_group": "R-3", "property": "surface energy and band edges", "of": {"face": "(0 1 -1 2)", "termination": "H, with O at 0.47 Å and Na at 0.99 Å beneath it as cut"}, "method": {"name": "r²SCAN+rVV10 on a slab, with HSE06 for the band edges that are marked so", "program": "dft", "known_error": "In our tests on ten faces, ionisation energies were on average 0.4 eV off in HSE06 and 0.8 in r²SCAN, and up to 1.1 and 1.7 too low (MgO), and seven faces' affinities 0.3 and 0.4 eV off on average, and up to 0.9 and 1.2; the surface energy is untested."}, "notes": ["Layers, chains or molecules can stay where the learned potential left them, with forces under the limit, so the outer atoms' moves are unsure.", "The cut isn't flat, but goes round some atoms.", "The cut breaks 11.8 Na–O (2.36 to 2.37 Å) bonds per nm², for the two new faces together.", "The slab is bare and stoichiometric. A learned potential (PET-OMat) chose its cut and starting positions, from which r²SCAN+rVV10 relaxed it, with its middle held. A reconstruction may have been missed.", "The values leave out spin–orbit coupling.", "The remaining notes are on the crystal's structure and ground state.", "A real form can lie above another if it is made at high pressure or temperature. DFT can also misrank two forms, as r²SCAN puts rutile above anatase, and hcp Co above bcc.", "The gap in r²SCAN+rVV10 is typically 20 to 30% too narrow, by our tests."], "caution": "Some of these results are doubtful; see the notes after them.", "structure": {"cell": {"a": 5.875, "c": 13.922}, "sites": [["Na", "6c", 0, 0, 0.333], ["Sn", "3a", 0, 0, 0], ["O", "18f", 0.0017, 0.296, 0.0813], ["H", "18f", 0.039, 0.2787, 0.1476]], "relaxed_in": "r²SCAN+rVV10", "starting_structure": "a measured one from the Crystallography Open Database", "slab": {"atoms": 75, "thickness_A": 20.5, "surface_cell": {"a": 5.75, "b": 5.87, "gamma": 90.0}}}, "values": {"surface_energy_J_per_m2": 0.45, "ionisation_energy_eV": 6.11, "electron_affinity_eV": 1.92, "ionisation_energy_hse06_eV": 7.0, "electron_affinity_hse06_eV": 1.54, "gap_at_face_eV": 4.19, "tensile_surface_stress_averaged_over_directions_N_per_m": 0.3, "outer_atoms_move_out_from_slab_middle_A": {"H": 0.14}}, "ground_state": {"method": "r²SCAN+rVV10", "program": "dft", "energy_above_hull_meV_per_atom": 8, "magnetic_order": "none"}, "notes_on_the_results": {"notes": ["Relaxed in a learned potential, the crystal itself gains a little by distorting, which may have lowered this surface energy by up to 0.02 J/m².", "The remaining notes are on the crystal's structure and ground state.", "The crystal lies 8 meV per atom above another structure of this formula, one from OQMD in space group P-3."]}, "run_times": {"this_property": ["The learned potential PET-OMat, first guess at the structure, which DFT may not use (15 atoms): 12 s on 4 vCPUs (Intel Xeon).", "The learned potential PET-OMat, screening and relaxations of candidate slabs, 3 runs (at most 128 atoms): from 2.3 min (1 face) to 12 min (13 faces) on 16 vCPUs (AMD EPYC), summing to 17 min.", "r²SCAN+rVV10 relaxation in a fixed cell, 6 runs (9 k-points, cell with vacuum): from 24 s (45 atoms, 8 steps) to 44 s (75 atoms, 9 steps) on 16 vCPUs (Intel Xeon), summing to 3.2 min.", "r²SCAN+rVV10 single point, 8 runs (cell with vacuum): from 8 s (45 atoms, 16 k-points) to 29 s (75 atoms, 16 k-points) on 16 vCPUs (Intel Xeon), summing to 2.3 min.", "r²SCAN+rVV10 single point, 3 runs: from 19 s (15 atoms, 96 k-points) to 25 s (45 atoms, 9 k-points, cell with vacuum) on 4 vCPUs (Intel Xeon), summing to 63 s.", "r²SCAN+rVV10 single point (15 atoms, 96 k-points): 11 s on 4 vCPUs (AMD EPYC).", "r²SCAN+rVV10 single point with band energies, 3 runs (75 atoms, 16 k-points, cell with vacuum): from 42 s (bands at 14 k-points) to 61 s (bands at 38 k-points) on 16 vCPUs (Intel Xeon), summing to 2.7 min.", "r²SCAN+rVV10 single point with band energies, 2 runs (15 atoms, bands at 1 k-point): 6 s (50 k-points) and 6 s (4×4×4 k-mesh) on 4 vCPUs (Intel Xeon).", "HSE06 single point with band energies (15 atoms, 50 k-points, bands at 1 k-point): 11 s on 16 vCPUs (AMD EPYC).", "HSE06 single point, 3 runs (45 atoms, 9 k-points, cell with vacuum): 32 to 63 s each on 16 vCPUs, summing to 2.2 min.", "Together these used 7.4 vCPU-hours.", "These runs were for 3 cuts of its faces together."]}}